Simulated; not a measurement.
{"formula": "TaCoGa", "space_group": "P-62m", "property": "magnetic ground state among collinear orders", "method": {"name": "r²SCAN", "program": "dft", "known_error": "On metals of V to Ni other than oxides and halides in our tests, it told rightly whether a magnet has a net moment or is an antiferromagnet in 82 of 96, made strong magnets' net moments 14% too large on average, and gave moments to 13 of 22 that have no magnetic order. Its competing phases and elements may have used any of our builds. Put on one zero, their energies agreed within 0.13 meV per atom in nine of ten, but about one magnetic run in fifty ended in another state."}, "notes": ["The moments are spins alone, and a site's is that within a sphere whose radius is about 0.4 of its atom's shortest bond.", "A label such as Co1 counts that element's sites, in the structure's order.", "The values with spin–orbit coupling rest on a further run, with no atom moved and the spins started along c. All the others leave it out.", "The polarisation is averaged over about 0.1 eV.", "Moments that are too large can reverse the polarisation's sign, as they do in iron.", "r²SCAN puts the magnetic metals Cr, Fe and Co too low in energy beside many of their compounds, so one that has been made can seem unstable, most of all where that element is among its competing phases.", "In our tests r²SCAN made most magnetic metals' net moments too large, a few by over half. A weak moment can be several times too large, and even a large one may not be real."], "caution": "Some of these results are doubtful; see the notes after them.", "structure": {"cell": {"a": 6.917, "c": 3.039}, "sites": [["Ta", "3f", 0.3852, 0, 0], ["Co", "1a", 0, 0, 0], ["Co", "2d", "1/3", "2/3", 0.5], ["Ga", "3g", 0.724, 0, 0.5]], "relaxed_in": "r²SCAN", "starting_structure": "a calculated one from the Alexandria database"}, "values": {"magnetic_order": "ferromagnetic", "kind_of_order_is_decided_in_this_method": true, "net_moment_μB_per_formula_unit": 0.99, "magnetisation_T": 0.28, "site_moments_μB": {"Ta": 0.05, "Co1": 0.81, "Co2": 1.06}, "spin_polarisation_at_fermi_level_percent": 10, "with_spin_orbit": {"sizes_of_spin_moments_μB": {"Co": {"from": 0.8, "to": 1.05}}, "net_spin_moment_μB_per_formula_unit": 0.98}, "without_it_on_the_same_k_points": {"sizes_of_spin_moments_μB": {"Co": {"from": 0.81, "to": 1.06}}, "net_spin_moment_μB_per_formula_unit": 0.99}, "list_of_orders": [{"order": "parallel spins", "energy_meV_per_magnetic_atom": 0}, {"order": "spins opposed in 1/3 of the Co2–Co2 pairs at 3.99 Å and 1/3 of the Co1–Co2 pairs at 4.27 Å", "energy_meV_per_magnetic_atom": 30}, {"order": "spins opposed in none of the Co2–Co2 pairs at 3.99 Å and all of the Co1–Co2 pairs at 4.27 Å", "energy_meV_per_magnetic_atom": 32}]}, "ground_state": {"method": "r²SCAN", "program": "dft", "energy_above_hull_meV_per_atom": 54}, "notes_on_the_results": {"notes": ["By their coarse meshes of k-points, the list's energies can be several meV off.", "This is the lowest state found from 11 collinear starts. The list's distances and energies, per Co, are from rougher runs with fewer k-points, on the structure relaxed from parallel spins. With the two compared states relaxed and with the full k-points, the best other state (spins opposed in none of the Co2–Co2 pairs at 3.99 Å and all of Co1–Co2 at 4.27 Å) lies 32 meV per Co higher. The list leaves out further states, from +51 up.", "The minority spin has a gap of 0.21 eV, with the Fermi level within 0.05 eV of its upper edge.", "Spin–orbit coupling takes the ground state's density of states at the Fermi level from 0.07 to 0.10 per eV per atom."]}}